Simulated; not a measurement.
{"formula": "LaHfSn", "space_group": "P4/nmm", "property": "magnetic ground state among collinear orders", "method": {"name": "r²SCAN", "program": "dft", "known_error": "On metals with no moment on V to Ni or in an f shell in our tests, it told rightly whether a magnet has a net moment or is an antiferromagnet in 4 of 7, gave moments to 7 of 18 that have no magnetic order, and made weak magnets' moments several times too large. Its competing phases and elements may have used any of our builds. Put on one zero, their energies agreed within 0.13 meV per atom in nine of ten, but about one magnetic run in fifty ended in another state."}, "notes": ["The moments are spins alone, and a site's is that within a sphere whose radius is about 0.4 of its atom's shortest bond.", "The values with spin–orbit coupling rest on a further run, with no atom moved and the spins started along c. All the others leave it out.", "The polarisation is averaged over about 0.1 eV.", "r²SCAN can give a metal moments that are too large, or that the real one lacks, and can choose the wrong order."], "caution": "Some of these results are doubtful; see the notes after them.", "structure": {"origin_choice": 2, "cell": {"a": 4.462, "c": 8.678}, "sites": [["La", "2c", 0.25, 0.25, 0.3487], ["Hf", "2a", 0.75, 0.25, 0], ["Sn", "2c", 0.25, 0.25, 0.761]], "relaxed_in": "r²SCAN", "starting_structure": "a calculated one from the Alexandria database"}, "values": {"magnetic_order": "ferromagnetic", "kind_of_order_is_decided_in_this_method": false, "net_moment_μB_per_formula_unit": 0.7, "magnetisation_T": 0.095, "site_moments_μB": {"La": [0.22, -0.22], "Hf": 0.44, "Sn": [0.02, -0.02]}, "spin_polarisation_at_fermi_level_percent": 4, "with_spin_orbit": {"sizes_of_spin_moments_μB": {"La": 0.22, "Hf": 0.43}, "net_spin_moment_μB_per_formula_unit": 0.68}, "without_it_on_the_same_k_points": {"sizes_of_spin_moments_μB": {"La": 0.22, "Hf": 0.4}, "net_spin_moment_μB_per_formula_unit": 0.64}, "list_of_orders": [{"order": "parallel spins", "energy_meV_per_magnetic_atom": 0}, {"order": "Hf opposed to La (spins opposed in none of the Hf–Hf pairs at 3.15 Å, all of the Hf–La pairs at 3.77 Å, none of the Hf–Hf pairs at 4.45 Å and none of the La–La pairs at 6.85 Å)", "energy_meV_per_magnetic_atom": 2.9}, {"order": "spins opposed in none of the Hf–Hf pairs at 3.15 Å, all of the Hf–La pairs at 3.77 Å and none of the Hf–Hf pairs at 4.45 Å (0.2 μB on only half of the La)", "energy_meV_per_magnetic_atom": 24}]}, "ground_state": {"method": "r²SCAN", "program": "dft", "energy_above_hull_meV_per_atom": 69}, "notes_on_the_results": {"notes": ["By their coarse meshes of k-points, the list's energies can be several meV off.", "The magnetic order is undecided, since the lowest states are too close to rank with confidence. The values are for one of them.", "This is the lowest state found from 16 collinear starts. The list's distances and energies, per Hf, are from rougher runs with fewer k-points, on the structure relaxed from parallel spins. The list leaves out further states, from +26 up."]}}